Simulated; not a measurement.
{"formula": "AmZnPO", "space_group": "R-3m", "property": "orbital make-up of the electronic states", "method": {"name": "r²SCAN, with Löwdin's projections of the states", "program": "our DFT code", "known_error": "In our tests on 61 crystals, our DFT code and VASP agreed within 0.05 eV on a centre and 1 point on a share nine times in ten, but another choice of orbitals often changes a share by 10 to 60% of itself, and typically moves a centre by 0.1 eV, or by 0.3 for an early metal's d and 0.7 for a metal's p."}, "notes": ["Our DFT code projects the states on free atoms' orbitals, made orthogonal by Löwdin's method, and our own script averages over energy, so counts and shares are approximate.", "A shell's centre is the mean energy of the middle 80% of its filled states, over all its element's atoms, and its marks are the means around their 10% and 90% points. Its count includes its share of the bonds, so a formally empty shell has one too.", "What a shell has below the lowest energy that is counted, as in the 2s bands of N, O and F, is left out, so its count can be short.", "In our tests against measurement (in arXiv:1505.05245 and arXiv:2007.11150), r²SCAN put the d states of Zn and Cd 1.6 to 3.2 eV too high.", "Energies are from the Fermi level, and states are counted down to −12 eV, or −17 for Zn 3d. A shell may have gaps between its marks, so its centre is a mean and needn't be a level. Weight in a distant band can pull a mark far out, and the centre too.", "In reality the 5f states of Am are much changed by spin–orbit coupling and by correlation, which are left out, so their figures are only a rough guide.", "Densities of states are of both spins, and are converged to about 5%, except beside narrow peaks and in dips. Those at the Fermi level are averaged over about 0.1 eV, so beside a steep edge they take in its tail.", "The rest of the states lies in shells that aren't named, such as most elements' outer s, or in no orbital, as between the atoms. Most metals' empty p shells aren't projected on, so their neighbours' counts and shares take in part of that weight.", "The d shell of Am is wide enough to take in part of the neighbours' states, so its weight in the filled states and at the Fermi level can be too high.", "The remaining notes are on the crystal's structure and ground state.", "Nearly all the compounds of Am from which the hull is built are copies of like elements' compounds, so a missing competing phase is likelier than usual.", "A partly filled 5f shell has several states in r²SCAN, and a calculation can end in one that is up to 0.1 eV per atom above the lowest, with another gap and another ranking of the magnetic orders. In our tests, r²SCAN's volumes for metals with moments on americium ran from 4 to 15% too large. In our tests against measurement, r²SCAN bound trivalent americium too weakly, by about 0.8 eV for each Am atom, and tetravalent by 0.4. So it can make americium divalent where it really isn't.", "The ground state's moments on americium are the spins alone, without the orbital moments that spin–orbit coupling brings. In trivalent americium, the usual kind, the orbital moment cancels the spin, so americium may really have no moment.", "DFT can miss strong correlation in the 5f bands of americium, so the real states at the Fermi level may be quite different.", "r²SCAN can give a metal moments that are too large, or that the real one lacks, and can choose the wrong order."], "caution": "The crystal's structure or ground state is in some doubt; see the notes after the results.", "values": {"filled_shells": {"Am 6d": {"electrons_per_atom": 1.5, "centre_eV": -4.5, "lower_mark_eV": -9.2, "upper_mark_eV": -1.5}, "Am 5f": {"electrons_per_atom": 6.3, "centre_eV": -0.93, "lower_mark_eV": -2.4, "upper_mark_eV": -0.4}, "Zn 3d": {"electrons_per_atom": 10.0, "centre_eV": -7.4, "lower_mark_eV": -7.7, "upper_mark_eV": -6.9}, "P 3p": {"electrons_per_atom": 4.4, "centre_eV": -2.96, "lower_mark_eV": -6.2, "upper_mark_eV": -1.1}, "O 2p": {"electrons_per_atom": 4.7, "centre_eV": -4.19, "lower_mark_eV": -5.1, "upper_mark_eV": -2.8}}, "states_at_the_fermi_level_per_eV_per_atom": 0.38, "mean_states_per_eV_per_atom_in_ranges_from_the_fermi_level": {"−1.5 to 0 eV": 1.12, "−0.3 to 0 eV": 0.43, "0 to 0.3 eV": 0.57, "0 to 1.5 eV": 0.17}, "shares_at_the_fermi_level_percent": {"Am 5f": 75, "P 3p": 8, "O 2p": 7, "Am 6d": 5, "the rest": 4}, "states_at_the_fermi_level_per_eV_per_atom_of_its_element": {"Am 6d": 0.078, "Am 5f": 1.13, "Zn 3d": 0.007, "P 3p": 0.13, "O 2p": 0.11}}, "structure": {"cell": {"a": 3.939, "c": 30.842}, "sites": [["Am", "6c", 0, 0, 0.1187], ["Zn", "6c", 0, 0, 0.3034], ["P", "6c", 0, 0, 0.3858], ["O", "6c", 0, 0, 0.1946]], "relaxed_in": "r²SCAN", "starting_structure": "a calculated one, made by putting other elements into a structure from the Materials Project or the Crystallography Open Database, with its cell estimated from like compounds, by learned potentials and a fit to DFT's volumes"}, "ground_state": {"method": "r²SCAN", "program": "our DFT code", "energy_above_hull_meV_per_atom": 0, "magnetic_order": "ferromagnetic", "kind_of_order_is_decided_in_this_method": false}, "notes_on_the_results": {"notes": ["Within 1.5 eV of the Fermi level the density of states, per eV and atom and averaged over about 0.1 eV, is highest (2.04) at −1.00 eV. It stays above half of that from −1.23 to −0.33 eV. Unaveraged, it is under 0.002, as in a gap or a very light band, from about +0.62 to +1.52 eV.", "The remaining notes are on the crystal's structure and ground state.", "The magnetic order is undecided, since the lowest states are too close to rank with confidence.", "Spin–orbit coupling takes the ground state's density of states at the Fermi level from 0.38 to 0.54 per eV per atom. So large a change may come from a sharp peak, and is then unreliable."]}, "run_times": {"this_property": ["Our DFT code, r²SCAN single point with density of states (8 atoms, 11×11×11 k-mesh, 19×19×19 k-mesh for the density of states, spin-polarised): 45 s on 16 vCPUs (AMD EPYC)."]}}